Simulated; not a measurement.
{"formula": "Ge", "space_group": "Fd-3m", "property": "a dopant's or impurity's charge states, levels and formation energy", "of": {"defect": "interstitial Au"}, "series": ["Guests between the atoms in Ge (Fd-3m)", "Au between the atoms in different crystals"], "results": {"r²SCAN": {"method": {"name": "r²SCAN supercell at one k-point, searched from several starting structures in PBEsol, corrected for its size, and set against HSE06's band edges, with the energies of the states that are stable or nearly so from a larger supercell of 128 atoms at four k-points", "program": "VASP 6.6.1 for the supercells and the alignment of the band edges, and our DFT code for the host's permittivities, gap in HSE06 and competing phases, with our own scripts for the search, the relaxations and the size correction", "known_error": "As it's run here, against 10 measured levels of interstitials (all in Si or Ge), this method was 0.08 eV off on average, or 7% of the gap (18% at worst), where guessing mid-gap is 27% off. Any that it didn't find in the gap (2) count as at its edge. That passed our mark. As it's run here, against 33 measured levels of 4d and 5d metals on a site (21 in Si or Ge), this method was 0.18 eV off on average, or 14% of the gap (35% at worst), and mostly too high, where guessing mid-gap is 26% off. Any that it didn't find in the gap (5) count as at its edge. That passed our mark. For impurities of all sorts it missed our pass mark in Ge, since it lacked over a fifth of the levels and it often mistook the change from one guest to another: 29 levels were 24% of the gap off on average, and mostly too high. The tests of the method as it's run here weren't blind: the calculation, and our rules for which values count, were refined after results on those cases had been seen, though nothing was fitted to them. Formation energies were checked only for 8 interstitial 3d metals in Si, and were 0.43 eV (16%) from measured ones on average, and mostly too low.", "formation_energies": "They are VASP's, all lowered by 0.01 eV, which is our DFT code's difference from it on single points at a charge of +1, each with its own elements. That is because VASP's PAW files here are lighter."}, "values": {"host_band_gap_in_HSE06_eV": 0.76, "stable_charges": [1, -1], "transition_levels": [{"charges": "+1/-1", "above_valence_band_eV": 0.59, "below_conduction_band_eV": 0.16}], "formation_energy_with_fermi_level_at_valence_band_top_eV": {"+3": 3.25, "+2": 2.96, "+1": 2.4, "-1": 3.58}, "formation_energy_with_fermi_level_in_mid_gap_eV": 2.77, "growth_for_these_energies": {"favours_the_defect": "most", "chemical_potentials_from_elements_at_0_K_eV": {"Au": 0.0}, "in_equilibrium_with": ["elemental Au"]}}, "bader_charges": {"method": "Bader's partition of r²SCAN's density in our DFT code, on VASP's structures and spins, in units of e. They are usually much smaller than formal charges.", "by_the_cell's_charge": {"+1": {"guest": -0.44, "nearest_neighbours": [{"element": "Ge", "count": 6, "mean_charge": 0.04, "in_the_perfect_crystal": 0.0}]}, "−1": {"guest": -0.73, "nearest_neighbours": [{"element": "Ge", "count": 5, "mean_charge": 0.1, "in_the_perfect_crystal": 0.0}]}}}, "second_code": {"method": "Our DFT code repeated the stable states in r²SCAN as single points on VASP's structures and spins, with its own PAW files and its own energies of the elements. It then searched each for a lower electronic state, with the spin free and the atoms held. The structures, the band edges, any change in a larger supercell and any hydrogen-like estimate are taken from the first calculation, so those aren't checked.", "levels_above_valence_band": {"(+1/−1)": {"VASP_eV": 0.59, "dft_eV": 0.6, "difference_as_percent_of_the_gap": 0.4}}, "formation_energy_from_the_elements_in_mid_gap": {"VASP_eV": 2.79, "dft_eV": 2.77, "difference_as_percent": -0.5}, "search_by_charge": {"+1": "It found no state more than 0.05 eV lower.", "−1": "It found no state more than 0.05 eV lower."}}}, "HSE06": {"method": {"name": "HSE06 supercell at one k-point, with the atoms relaxed from where r²SCAN left them after a search in PBEsol, and corrected for its size, with r²SCAN's changes of energy in a larger supercell of 128 atoms at four k-points", "program": "Our DFT code, after the semilocal runs in VASP 6.6.1, with our own scripts for the search, the relaxations and the size correction", "known_error": "As it's run here, against 9 measured levels of interstitials (all in Si or Ge), this method was 0.13 eV off on average, or 12% of the gap (28% at worst), where guessing mid-gap is 26% off. Any that it didn't find in the gap (2) count as at its edge. That missed our pass mark, since it lacked over a fifth of the levels. It gave no value for 1 more. As it's run here, against 33 measured levels of 4d and 5d metals on a site (21 in Si or Ge), this method was 0.12 eV off on average, or 10% of the gap (32% at worst), and mostly too high, where guessing mid-gap is 26% off. Any that it didn't find in the gap (6) count as at its edge. That passed our mark. For impurities of all sorts it missed our pass mark in Ge, since it lacked over a fifth of the levels and it often mistook the change from one guest to another: 30 levels were 24% of the gap off on average, and mostly too high. The tests of the method as it's run here weren't blind: the calculation, and our rules for which values count, were refined after results on those cases had been seen, though nothing was fitted to them."}, "values": {"host_band_gap_eV": 0.76, "stable_charges": [1, -1], "transition_levels": [{"charges": "+1/-1", "above_valence_band_eV": 0.63, "below_conduction_band_eV": 0.13}]}}, "DD-RSH-CAM": {"method": {"name": "DD-RSH-CAM supercell at one k-point, with the atoms relaxed from where r²SCAN left them after a search in PBEsol, and corrected for its size, with r²SCAN's changes of energy in a larger supercell of 128 atoms at four k-points", "program": "Our DFT code, after the semilocal runs in VASP 6.6.1, with our own scripts for the search, the relaxations and the size correction", "known_error": "As it's run here, against 9 measured levels of interstitials (all in Si or Ge), this method was 0.23 eV off on average, or 20% of the gap (54% at worst), and mostly too high, where guessing mid-gap is 26% off. Any that it didn't find in the gap (2) count as at its edge. That missed our pass mark, since it lacked over a fifth of the levels. It gave no value for 1 more. As it's run here, against 31 measured levels of 4d and 5d metals on a site (21 in Si or Ge), this method was 0.17 eV off on average, or 13% of the gap (32% at worst), and mostly too high, where guessing mid-gap is 25% off. Any that it didn't find in the gap (6) count as at its edge. That passed our mark. It gave no value for 2 more. For impurities of all sorts it missed our pass mark in Ge, since it lacked over a fifth of the levels and it often mistook the change from one guest to another: 30 levels were 23% of the gap off on average, and mostly too high. The tests of the method as it's run here weren't blind: the calculation, and our rules for which values count, were refined after results on those cases had been seen, though nothing was fitted to them."}, "values": {"host_band_gap_eV": 0.71, "stable_charges": [1, -1], "transition_levels": [{"charges": "+1/-1", "above_valence_band_eV": 0.6, "below_conduction_band_eV": 0.11}]}}}, "agreement": "The functionals r²SCAN, HSE06 and DD-RSH-CAM agree that this defect can turn positive (a donor level) or negative (an acceptor level), and that it is stable at a charge of +1 and −1. A level counts here however deep it is, and needn't dope the crystal. The one level that can be compared is (+1/−1): r²SCAN, HSE06 and DD-RSH-CAM put it 78%, 83% and 85% of the way up their gaps, and differ by 7% of the gap. These results aren't independent: the hybrids start from r²SCAN's structures and spins, or from each other's, and try no other charge, and r²SCAN takes HSE06's band edges.", "formation_energy_from_the_elements_in_mid_gap": {"about": "The guest comes from its element at 0 K, and any atom that it replaces returns to its own, so no compound limits their chemical potentials. The Fermi level is in the middle of HSE06's gap, and each method has its own lowest charge there. The elements have r²SCAN's structures and magnetic orders in each method, but for weak moments and moves worth under 0.05 eV, and any change that r²SCAN found in a larger supercell is added in each. Unless it's noted otherwise, the r²SCAN and rev-vdW-DF2 values are VASP's, shifted by our DFT code's difference from it on single points in r²SCAN. The HSE06 value comes from the same code and supercells as its levels, with no dispersion forces. The rev-vdW-DF2 value comes from single points in VASP on r²SCAN's structures and spins, at each charge within 0.5 eV of the lowest in r²SCAN. HSE06's and rev-vdW-DF2's formation energies haven't been checked against measurements.", "r²SCAN": {"program": "VASP, shifted towards our DFT code", "charge": 1, "energy_eV": 2.77}, "HSE06": {"program": "our DFT code", "charge": 1, "energy_eV": 2.73, "by_charge_with_fermi_level_at_valence_band_top_eV": {"+1": 2.35, "−1": 3.61}}, "rev-vdW-DF2": {"program": "VASP, shifted towards our DFT code", "charge": 1, "energy_eV": 2.72}, "agreement": {"on_the_sign": "they agree", "spread_eV": 0.05, "spread_as_percent_of_the_mean_size": 2}}, "explaining_quantities": {"about": "These are for the first supercell, and the charges that came out stable, except those whose energy is only an estimate. Each functional relaxes from the last one's structure, and stops once it's predicted to gain under 8 meV more (16 in r²SCAN, after its first step), so distances may be a few hundredths of an Å off its own minimum, or still the last one's. One k-point can split bonds that should be equal, by as much as 6% for a soft centre in a narrow gap, and so a splitting of that size doesn't show a real distortion. A guest's move off its site may be false too. Orbitals are Kohn–Sham ones at the supercell's one k-point, which misses the band edges, and count from that functional's own valence-band top with no correction for the cell's charge, so they aren't transition levels. The nearest atoms needn't all be bonded.", "host_band_edges_on_r²SCAN's_structure_with_the_mean_potentials_aligned": {"r²SCAN": {"valence_band_top_eV": 0.0, "conduction_band_bottom_eV": 0.39}, "HSE06": {"valence_band_top_eV": -0.14, "conduction_band_bottom_eV": 0.62}}, "host_static_permittivity_in_r²SCAN_principal_values": [17.6, 17.6, 17.6], "r²SCAN": {"moments_and_shares": "within VASP's atomic spheres", "by_charge": {"+1": {"nearest_atoms_Å": {"Ge": [2.51, 2.52, 2.54, 2.55, 2.56, 2.58]}, "largest_move_of_a_host_atom_Å": 0.23, "the_cell's_moment_μB": 0, "highest_filled_orbital": {"eV": -0.23, "percent_on_the_guest": 2}, "lowest_empty_orbital": {"eV": 1.03, "percent_on_the_guest": 5}}, "-1": {"nearest_atoms_Å": {"Ge": [2.34, 2.4, 2.56, 2.57, 2.62]}, "largest_move_of_a_host_atom_Å": 2.06, "the_cell's_moment_μB": 0, "highest_filled_orbital": {"eV": 0.19, "percent_on_the_guest": 13}, "lowest_empty_orbital": {"eV": 1.01, "percent_on_the_guest": 2}}}}, "HSE06": {"moments_and_shares": "Hirshfeld's and Voronoi's, in our DFT code", "by_charge": {"+1": {"nearest_atoms_Å": {"Ge": [2.52, 2.53, 2.55, 2.56, 2.56, 2.57]}, "largest_move_of_a_host_atom_Å": 0.23, "the_cell's_moment_μB": 0, "highest_filled_orbital": {"eV": -0.3, "percent_on_the_guest": 1}, "lowest_empty_orbital": {"eV": 1.34, "percent_on_the_guest": 6}}, "-1": {"nearest_atoms_Å": {"Ge": [2.34, 2.39, 2.57, 2.58, 2.63]}, "largest_move_of_a_host_atom_Å": 2.04, "the_cell's_moment_μB": 0, "highest_filled_orbital": {"eV": 0.11, "percent_on_the_guest": 10}, "lowest_empty_orbital": {"eV": 1.37, "percent_on_the_guest": 1}}}}, "DD-RSH-CAM": {"moments_and_shares": "Hirshfeld's and Voronoi's, in our DFT code", "by_charge": {"+1": {"nearest_atoms_Å": {"Ge": [2.52, 2.53, 2.55, 2.56, 2.56, 2.58]}, "largest_move_of_a_host_atom_Å": 0.23, "the_cell's_moment_μB": 0, "highest_filled_orbital": {"eV": -0.26, "percent_on_the_guest": 1}, "lowest_empty_orbital": {"eV": 1.19, "percent_on_the_guest": 5}}, "-1": {"nearest_atoms_Å": {"Ge": [2.34, 2.41, 2.58, 2.58, 2.63]}, "largest_move_of_a_host_atom_Å": 2.04, "the_cell's_moment_μB": 0, "highest_filled_orbital": {"eV": 0.13, "percent_on_the_guest": 9}, "lowest_empty_orbital": {"eV": 1.27, "percent_on_the_guest": 1}}}}}, "structure": {"host": {"relaxed_in": "r²SCAN", "relaxed_by": "our DFT code", "origin_choice": 2, "cell": {"a": 5.676}, "sites": [["Ge", "8a", 0.125, 0.125, 0.125]], "starting_structure": "a measured one from the Crystallography Open Database"}, "defect_in_r²SCAN": {"supercell_vectors_Å": [[8.515, -8.515, 0.0], [8.515, 0.0, 8.515], [0.0, -8.515, 8.515]], "the_16_nearest_atoms_from_the_guest_by_charge_Å": {"+1": [["Ge", 0.79, -0.76, 2.26], ["Ge", -0.82, 0.72, -2.27], ["Ge", 0.79, 2.29, -0.77], ["Ge", 2.3, 0.82, 0.74], ["Ge", -0.81, -2.31, 0.74], ["Ge", -2.31, -0.84, -0.77], ["Ge", -2.08, 2.04, 2.05], ["Ge", 2.05, -2.07, -2.07], ["Ge", -0.69, 0.67, 3.56], ["Ge", 0.66, -0.7, -3.58], ["Ge", -0.7, 3.57, 0.68], ["Ge", 3.57, -0.68, -0.7], ["Ge", -3.6, 0.65, 0.68], ["Ge", 0.67, -3.6, -0.71], ["Ge", 2.21, -2.24, 3.52], ["Ge", -2.23, 2.21, -3.54]], "-1": [["Ge", -1.26, -1.38, -1.41], ["Ge", 1.45, 1.34, 1.36], ["Ge", -1.22, 1.62, 1.57], ["Ge", 1.61, 1.5, -1.32], ["Ge", 1.69, -1.29, 1.54], ["Ge", -2.59, -2.71, 0.12], ["Ge", -2.6, 0.11, -2.72], ["Ge", 0.24, -2.72, -2.72], ["Ge", -2.57, 0.18, 2.99], ["Ge", -2.6, 3.03, 0.14], ["Ge", 0.29, -2.67, 2.99], ["Ge", 0.27, 3.0, -2.69], ["Ge", 3.11, 0.15, -2.68], ["Ge", 3.11, -2.68, 0.14], ["Ge", 0.23, 3.04, 3.03], ["Ge", 3.12, 3.0, 0.07]]}}}, "notes": {"on all the methods": ["Charges from +3 to −1 were calculated, in a supercell of 54 atoms whose images lie 12.0 Å apart. There, at one mean-value k-point, away from Γ, VASP relaxed 81 defect structures with PBEsol, and then, with r²SCAN, the best at each charge that the defect held. A relaxation stops, often at its first step in the second functional, once it is predicted to gain under 4 meV more in the first or 8 meV in the second (16 after its first step), and that gain is counted. One that runs out of steps may have up to 50 meV left. The size correction (after Kumagai and Oba) uses a static permittivity of 17.6. Across a direct gap of only 0.35 eV that permittivity may be too large, and so the correction too small. Of the structures in PBEsol, 60 began from random places, at charges of +3, +2, +1, 0 and −1, and 14 of these came to no usable end. Where PBEsol left other forms near the best there, the lowest few were relaxed in r²SCAN too. Last, four in PBEsol began from the best structure of a nearby charge. That stage, with its finds carried to nearby charges, lowered the first supercell's own state by 0.37 eV at +1 and 0.83 eV at −1. Since the first supercell's size can decide between close structures, one more of them, at a charge of +1, was relaxed in r²SCAN in a larger one too. No clearly lower state came of that.", "Only its likeliest places and some random ones were calculated, so a lower one may have been missed.", "A guest that takes a host atom's site, and leaves that atom between the others, can count as this defect too, but the search often misses such forms. The values aren't compared with those of the two as separate defects, which may cost less.", "At a charge of −1 it has in effect taken one Ge's site in the first supercell, so the atom without a site is the host's.", "Only the nearest neighbours are listed, so longer bonds may be left out.", "Every value leaves out spin–orbit coupling, which in r²SCAN narrows the host's gap by 0.09 eV (26%). It is strong in the 5d shell of Au, so any level or spin that involves that shell is less sure.", "The host was relaxed with its symmetry kept. On a coarser k-mesh that both codes took, VASP's gap with the supercell's PAW files differs from our DFT code's in HSE06 by −0.033 eV (−4.3%), and in DD-RSH-CAM by −0.028 eV (−4.0%).", "DD-RSH-CAM's share of exact exchange comes from the electronic permittivity in r²SCAN, and wasn't made self-consistent. Fitted to the screening in the random-phase approximation on r²SCAN's bands, its inverse range is 1.20 Å⁻¹.", "On r²SCAN's lattice Ge's conduction-band bottom lies at Γ in r²SCAN, and in HSE06 the valleys at Γ and L are level to within 0.01 eV. A shallow donor's estimate takes the mass at Γ, which is much lighter, so it is too shallow.", "The search can still miss a lower structure. In 91 settled defects of a random sample, twelve further random starting structures at each charge that they held lowered the least energy at some Fermi level by over 0.1 eV in 11, in r²SCAN's first supercell. The median of those falls was 0.4 eV (17% of the gap), and the largest 1.9 eV. Counting unstable charges too, 27 of 424 states fell by over 0.1 eV. This record's values include no such further random structures.", "At a charge of +1, the stage with random starts replaced the search's earlier state, for a gain of under 0.5 eV. That earlier state may not have gone on to any larger supercell or hybrid, where it could be the lower. ", "To scale any error here, 0.1 eV is 13% of this crystal's gap in HSE06. The tests and other runs of ours that the methods' notes cite mostly used earlier builds of the programs."], "on r²SCAN": ["Aligned by the mean electrostatic potential, HSE06's valence-band top lies 0.14 eV below r²SCAN's, and its conduction-band bottom 0.23 eV above r²SCAN's, whose gap is 0.39 eV with the supercell's settings. Unless it is said below, a deep level stays put while those edges move, so its depth changes by that edge's shift.", "With r²SCAN, VASP also relaxed the states that are stable or nearly so in a larger supercell, of 128 atoms whose images lie 16.1 Å apart, and corrected them likewise. That changed their energies by +0.15 eV at +1, +0.04 eV at 0 and −0.09 eV at −1. In that cell they and the perfect crystal were last relaxed with four k-points in place of one, which by itself changed their energies by up to 0.07 eV, except that a state with a trapped or a widely spread carrier kept one, and takes that change from a state without it. The results include those changes, while the structures are the first cell's. Any other charge takes the change of the nearest one that was repeated. Counting from the valence-band top, the first cell alone gave (+1/−1) at 0.72 eV. A still larger cell might move (+1/−1) and the formation energy by up to as much again, either way.", "The level (+1/−1) takes more than one electron at once (negative U), and there the charge 0 lies 0.16 eV higher by a hydrogen-like estimate.", "At a charge of +1, it has 6 Ge at 2.51 to 2.58 Å. At a charge of −1, it has 5 Ge at 2.34 to 2.62 Å, and one Ge atom has moved 2.1 Å away from it.", "Where Au has a partly filled d or f shell, its levels are less sure, since r²SCAN misplaces such a shell.", "At a charge of +3 and +2, where it isn't stable, the last carriers may be the band's own, which only so small a cell holds near the defect.", "The chemical potentials rest on energies at 0 K in r²SCAN, by our DFT code, of the elements, the host and any competing phases, each relaxed within its symmetry and searched for lower magnetic states in small cells. Those phases were picked from lists of known and predicted crystals by earlier calculations and learned potentials' estimates, so one may have been missed. Unmeasured cells that seem to be only the host with a little of the guest weren't counted."], "on HSE06": ["Our DFT code then relaxed the perfect cell and five of the defect's structures in HSE06, on the same lattice. The perfect cell's atoms hardly moved. The valence-band top is the perfect cell's highest level, moved by HSE06's step from its k-point to the true top, and the gap of 0.8 eV is HSE06's by our DFT code.", "At each structure's end our DFT code searched for a lower electronic state, with the net spin free. The atoms were held in that search, so it can miss a state that is lower only once they have moved. For the states that count it found none more than 0.03 eV lower.", "With r²SCAN, VASP also relaxed the states that are stable or nearly so in a larger supercell, of 128 atoms whose images lie 16.1 Å apart, and corrected them likewise. That changed their energies by +0.15 eV at +1, +0.04 eV at 0 and −0.09 eV at −1. In that cell they and the perfect crystal were last relaxed with four k-points in place of one, which by itself changed their energies by up to 0.07 eV, except that a state with a trapped or a widely spread carrier kept one, and takes that change from a state without it. HSE06 wasn't run in that cell, and its energies at those charges are given the same changes. A still larger cell might move a level by up to as much again, either way. Any other charge takes the change of the nearest one that was repeated.", "As the Fermi level rises through the gap, the defect's charge goes from +1 to −1. (+1/−1) lies 0.63 eV above the valence-band top and 0.13 eV below the conduction-band bottom. It takes more than one electron at once (negative U), and there the charge 0 lies 0.13 eV higher by a hydrogen-like estimate.", "Counting from the valence-band top, the study from r²SCAN's energies, in the same gap, has (+1/−1) at 0.59 eV.", "At a charge of +1, it has 6 Ge at 2.52 to 2.57 Å. At a charge of −1, it has 5 Ge at 2.34 to 2.63 Å, and one Ge atom has moved 2.0 Å away from it.", "The defect's own relaxation in HSE06 gained 0.01 eV at +3, 0.01 eV at +2, 0.00 eV at +1, 0.00 eV at 0 and 0.01 eV at −1.", "Where Au has a partly filled d or f shell, its levels are less sure, since its starting structures and spins come from semilocal functionals, and a hybrid too can misplace such a shell."], "on DD-RSH-CAM": ["Our DFT code then relaxed the perfect cell and five of the defect's structures in DD-RSH-CAM, on the same lattice. The perfect cell's atoms hardly moved. The valence-band top is the perfect cell's highest level, moved by DD-RSH-CAM's step from its k-point to the true top, and the gap of 0.7 eV is DD-RSH-CAM's by our DFT code. DD-RSH-CAM's share of exact exchange falls from 100% at short range to 6% at long range, which is the inverse of the crystal's electronic permittivity, and is half way between at 0.4 Å.", "At each structure's end our DFT code searched for a lower electronic state, with the net spin free. The atoms were held in that search, so it can miss a state that is lower only once they have moved. For the states that count it found none more than 0.03 eV lower.", "With r²SCAN, VASP also relaxed the states that are stable or nearly so in a larger supercell, of 128 atoms whose images lie 16.1 Å apart, and corrected them likewise. That changed their energies by +0.15 eV at +1, +0.04 eV at 0 and −0.09 eV at −1. In that cell they and the perfect crystal were last relaxed with four k-points in place of one, which by itself changed their energies by up to 0.07 eV, except that a state with a trapped or a widely spread carrier kept one, and takes that change from a state without it. DD-RSH-CAM wasn't run in that cell, and its energies at those charges are given the same changes. A still larger cell might move a level by up to as much again, either way. Any other charge takes the change of the nearest one that was repeated.", "As the Fermi level rises through the gap, the defect's charge goes from +1 to −1. (+1/−1) lies 0.60 eV above the valence-band top and 0.11 eV below the conduction-band bottom. It takes more than one electron at once (negative U), and there the charge 0 lies 0.11 eV higher.", "Counting from the valence-band top, the study from r²SCAN's energies, in HSE06's gap of 0.8 eV, has (+1/−1) at 0.59 eV. That puts (+1/−1) 0.16 eV below HSE06's conduction-band bottom.", "At a charge of +1, it has 6 Ge at 2.52 to 2.58 Å. At a charge of −1, it has 5 Ge at 2.34 to 2.63 Å, and one Ge atom has moved 2.0 Å away from it.", "The defect's own relaxation in DD-RSH-CAM gained 0.01 eV at +3, 0.01 eV at +2, 0.01 eV at +1, 0.01 eV at 0 and 0.02 eV at −1.", "The following capture's numbers are only for information, and aren't settled, since one of its two states isn't counted as stable. At a charge of −1 the defect can capture a hole from the valence-band top, which frees 0.49 eV. The atoms then rearrange, by 34.6 amu^½ Å in mass-weighted distance, and give 0.32 eV to phonons, so the emission peaks at 0.17 eV. An atom moves by 1.5 Å or more, even to the nearest copy of the final structure. By the forces that set off that motion, the phonons' mean energy is 14 meV, and so the Huang–Rhys factor is 24. That makes the band 0.16 eV wide at half its height in the cold, and 0.31 eV at 300 K. The two states' parabolas cross 0.02 eV up, which is the classical barrier to capture without light. Any error in DD-RSH-CAM's gap passes into these energies. This capture is at the level (0/−1), 0.49 eV above the valence-band top and 0.22 eV below the conduction-band bottom. That isn't among the levels above, since the state at a charge of 0 misses being stable by 0.11 eV where it comes nearest. In that state, with one unpaired electron and 31% of the atoms' spin on one Au and two Ge, it has 10 Ge at 2.57 to 3.01 Å. The guest has a host atom's site at a charge of −1 but not at 0, so the zero-phonon line and any relaxation energy include that rearrangement, which a capture may not bring about.", "Where Au has a partly filled d or f shell, its levels are less sure, since its starting structures and spins come from semilocal functionals, and a hybrid too can misplace such a shell.", "The level (+1/−1) lies so near the conduction-band bottom that the charge −1 may not be stable."]}, "run_times": ["HSE06 single point, with a search for lower states, in our DFT code (54 atoms): 157 s on 8 vCPUs (AMD EPYC).", "HSE06 relaxation, with a search for lower states, in our DFT code, 5 runs (54 to 55 atoms): 9 to 36 s each on one H200.", "HSE06 band edges of the host in our DFT code (2 atoms): 3 s on 16 vCPUs (AMD EPYC).", "HSE06 relaxation, with a search for lower states, in our DFT code (55 atoms): 21 s on one H100.", "DD-RSH-CAM single point, with a search for lower states, in our DFT code (54 atoms): 198 s on 8 vCPUs (AMD EPYC).", "DD-RSH-CAM relaxation, with a search for lower states, in our DFT code, 6 runs (54 to 55 atoms): 18 to 34 s each on one H200.", "DD-RSH-CAM band edges of the host in our DFT code (2 atoms): 4 s on 16 vCPUs (AMD EPYC).", "DD-RSH-CAM single point, with a search for lower states, in our DFT code (55 atoms): 29 s on one H200.", "DD-RSH-CAM relaxation, with a search for lower states, in our DFT code (55 atoms): 454 s on 8 vCPUs (Intel Xeon).", "HSE06 single point of a reference in our DFT code (1 atoms): 9 s on 8 vCPUs (AMD EPYC).", "r²SCAN single point, with a search for lower states, in our DFT code, 3 runs (54 to 55 atoms): 48 to 54 s each on 8 vCPUs (AMD EPYC, Intel Xeon).", "r²SCAN single point of a reference in our DFT code (1 atoms): 3 s on 8 vCPUs (AMD EPYC)."]}